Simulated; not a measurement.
{"fragment": "Zr(CH2)(CH3)", "formula": "ZrC2H5", "face": "ZrSi₂(021)", "about": "Part of a network of reactions for the thermal atomic layer deposition of ZrSi2 on itself. The slab was cut from the crystal at rev-vdW-DF2's lattice (a = 3.698, b = 14.789, c = 3.674 Å), and is 8.9 Å thick, with its lowest 56% of atoms held and Si outermost. In rev-vdW-DF2 it had the lowest surface energy, by only 2.8%, of 36 endings of 9 low-index faces that aren't polar, each in its smallest cell, at chemical potentials midway between those of the film's equilibria with its two neighbouring solids. In rev-vdW-DF2's tests of this slab with Cl, CO and an adatom, a finer k-mesh than the energies' moved an energy of adsorption by up to 0.02 eV (1.3%), a wider cell (where the site was the same) by 0.03 eV (2.3%), and more held layers by 0.10 eV (7.1%), where the percentages are of those energies' mean size. By rev-vdW-DF2's static energies this ending would take up more Si even at the film's Si-poor limit, so a lone fragment here binds to a face that would probably be partly covered.", "method": "Plane-wave PAW DFT. rev-vdW-DF2 made the structures and vibrations, from starts that learned potentials proposed, and r²SCAN+rVV10, optB88-vdW and RPBE are single points on those structures. optB88-vdW is close kin to rev-vdW-DF2, so their agreement shows little, and RPBE has no dispersion, so it binds large fragments too weakly. A star marks what is adsorbed. Each fragment is alone in its cell on a clean face, where a film that grows is crowded and rough. Energies are electronic, with no zero-point energy unless they say so. The slab is Zr18Si36, with its lowest 30 atoms held, in a cell of 0.92 nm² by 27.5 Å, with a dipole correction. Its k-mesh is 2×2 shifted for structures and 3×3 for energies, which are extrapolated from a Gaussian smearing of 0.2 eV. Each energy had a search for lower electronic states. rev-vdW-DF2's also tested for a magnet, and the other methods have spin only where it found one. Free molecules and solids were relaxed in rev-vdW-DF2 too, in cells and meshes of their own, and each method has one cutoff for them and the slab. Atoms count as bonded within 1.22 times the sum of their covalent radii plus 0.1 Å, and hollows of different stacking aren't told apart. Wavenumbers are with the slab held still, so by the reduced mass the stretch of a bond to one of its atoms is too low, by up to about half where that atom is much the lighter.", "search": "The learned potential PET-MAD relaxed 112 starts, which were made by docking it at random sites. It then tried 64 changes to the lowest. Another learned potential relaxed 144 more starts. DFT relaxed 5 of the proposed structures.", "known_errors": ["Against 9 binding energies of H, O and small molecules on Ru, Rh and Ir, derived from measurements, the mean absolute error was 0.33 eV (29% of the mean size) in rev-vdW-DF2, 0.49 (43%) in r²SCAN+rVV10, 0.33 (29%) in optB88-vdW and 0.29 (25%) in RPBE. In rev-vdW-DF2, all of them were too strong. RPBE's error is mostly that of NH₃ and two alkanes, which it binds too weakly or not at all. In rev-vdW-DF2, 7 differences between them of over 0.2 eV (0.61 on average) were 25% off, and 100% had the right sign. So rev-vdW-DF2 missed our pass mark (0.2 eV and 25%, with differences under 50% off and 85% right in sign). Trends between faces are barely tested. No measured case had a halogen, a precursor or a large ligand, or was on Mo or a compound.", "In all 26 whole reactions that were checked against tabulated enthalpies (of metal halides, carbonyls and RuO₄), all four methods put the way from the gaseous precursor to the film too far uphill, by a mean 1.6 to 1.9 eV a molecule (47% to 57% of the mean size). Their spread doesn't show this error, and how it's shared among the steps is unknown.", "A random 75 early fragments were searched again, about three times as hard and from another seed. In rev-vdW-DF2 that found a state over 0.1 eV lower (3% of a mean formation energy) in 6 of them, by at most 0.8 eV. The larger ones among them had had about 50 to 65 starts on PET-MAD, where later ones have 112."], "first_starts_that_became_something_else_on_PET-MAD": {"Zr(CH3)* + CH2*": 4, "Zr(CH2)* + CH3*": 3}, "formation_energy_eV": {"reaction": "Zr(solid) + 2 CH4(g) → Zr(CH2)(CH3)* + 1.5 H2(g)", "rev-vdW-DF2": -0.1, "r²SCAN+rVV10": -0.29, "optB88-vdW": -0.07, "RPBE": 0.58, "range": "0.87 eV, 335% of their mean size (0.22 eV without RPBE)", "signs": "differ, but only by RPBE's"}, "in_rev-vdW-DF2": {"bonded": "Zr to 3 Si and 3 Zr; C to 1 Si and 2 Zr; H to 1 Zr", "bonds_to_the_slab_Å": {"Zr1–Si(s)": [2.58, 2.6, 3.01], "Zr1–Zr(s)": [3.34, 3.44, 3.63], "C2–Si(s)": [1.89], "C2–Zr(s)": [2.54, 2.7], "H4–Zr(s)": [2.31]}, "own_bonds_Å": {"Zr1–C2": 2.28, "C2–H3": 1.11, "Zr1–H4": 2.24, "C2–H4": 1.16, "Zr1–C5": 2.23, "C5–H6": 1.11, "C5–H7": 1.1, "C5–H8": 1.1}, "bader_charge_e": -0.21, "bader_charges_e": {"Zr1": 1.64, "C2": -1.3, "H3": 0.07, "H4": -0.08, "C5": -0.53, "H6": -0.01, "H7": -0.0, "H8": -0.0}, "work_function_eV": {"clean": 4.95, "with_it": 4.48}, "d_band_centre_of_the_bonded_atoms_when_clean_eV": 1.3, "largest_move_of_a_slab_atom_Å": 0.25, "wavenumbers_cm-1": "56 67 83 141 167 177 255 326 355 367 417 477 618 727 843 1099 1341 1359 1363 2366 2881 2883 2956 2982", "poses_and_their_eV_above_it_on_the_structures_mesh": [["Zr to 3 Si and 3 Zr; C to 1 Si and 2 Zr; H to 1 Zr", 0.0], ["Zr to 4 Si and 2 Zr; C to 1 Si and 1 Zr", 0.45], ["Zr to 2 Si and 1 Zr; C to 1 Si and 1 Zr", 0.47], ["Zr to 4 Si and 2 Zr; C to 1 Si", 0.58]], "structure_Å": "Zr1 0.00 0.00 1.02; C2 -1.86 1.30 0.78; H3 -1.76 1.74 1.79; H4 -2.23 0.23 1.05; C5 0.37 -0.16 3.22; H6 1.33 -0.70 3.31; H7 -0.40 -0.74 3.76; H8 0.49 0.81 3.73; Si(s) 0.00 -0.05 -1.99; Zr(s) 2.30 -1.59 -1.30; Zr(s) -2.66 -0.47 -1.11; Zr(s) -0.62 2.54 -1.06; Si(s) 1.79 1.12 -0.46; Si(s) -0.40 -2.12 -0.43; Si(s) -3.32 2.21 -0.02"}, "run_times": ["a search for a fragment's poses with the learned potential PET-MAD (62 atoms): 443 s on 16 vCPUs (AMD EPYC).", "relaxations with a learned potential, and not DFT (62 atoms): 26 s on one shared H100.", "rev-vdW-DF2 relaxation of a slab, 6 runs (54 to 62 atoms): 18 to 250 s each on 16 vCPUs (AMD EPYC, Intel Xeon).", "rev-vdW-DF2 single point on a slab, with a search for lower electronic states, 3 runs (54 to 62 atoms): 10 to 330 s each on 16 vCPUs (AMD EPYC, Intel Xeon).", "r²SCAN+rVV10 single point on a slab, with a search for lower electronic states, 2 runs (54 to 62 atoms): 60 to 227 s each on 16 vCPUs (AMD EPYC, Intel Xeon).", "optB88-vdW single point on a slab, with a search for lower electronic states, 2 runs (54 to 62 atoms): 36 to 75 s each on 16 vCPUs (Intel Xeon).", "RPBE single point on a slab, with a search for lower electronic states, 2 runs (54 to 62 atoms): 42 s each on 16 vCPUs (Intel Xeon).", "rev-vdW-DF2 force constants of an adsorbate by finite differences in the DFT code, 2 runs (62 atoms): 169 to 550 s each on 16 vCPUs (AMD EPYC, Intel Xeon)."]}